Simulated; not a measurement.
{"formula": "Ga2Te2Se", "space_group": "Cc", "property": "electric field gradients and quadrupole couplings", "method": {"name": "r²SCAN+rVV10", "program": "dft", "known_error": "In our tests on 74 crystals, 83 quadrupole couplings of various elements lay typically 10% from the measured ones, and within 25% four times in five, though small ones can be far off."}, "notes": ["The gradients are for atoms at rest. Vzz is the tensor's principal value of largest size. A coupling is the size of eQVzz/h, for the isotope's tabulated quadrupole moment Q (Stone, IAEA, INDC(NDS)-0833, 2021). A site's number counts its element's sites in the structure's order.", "Spin–orbit coupling is left out, which can move the gradients at and beside Te. In our tests it moved some heavy elements' by next to nothing, and Bi's in Bi₂Se₃ by over half.", "The remaining notes are on the crystal's structure and ground state.", "The gap in r²SCAN+rVV10 is typically 20 to 30% too narrow, by our tests.", "With spin–orbit coupling a gap in r²SCAN+rVV10 is usually too narrow, so it needn't be nearer the real one than the gap without."], "structure": {"cell": {"a": 12.297, "b": 7.06, "c": 7.907, "beta": 120.76}, "sites": [["Ga", "4a", 0, 0.057, 0], ["Ga", "4a", 0.1551, 0.3948, 0.4973], ["Te", "4a", 0.0133, 0.4159, 0.1093], ["Te", "4a", 0.3562, 0.3877, 0.1137], ["Se", "4a", 0.1992, 0.0888, 0.6331]], "relaxed_in": "r²SCAN+rVV10", "starting_structure": "a calculated one from the Open Quantum Materials Database"}, "values": {"sites": {"Ga1": {"Vzz_1e21_V_per_m2": -4.9, "asymmetry": 0.29, "Vzz_axis": "towards a neighbouring Se", "isotope": "69Ga", "quadrupole_coupling_size_MHz": 20.3, "highest_NQR_line_MHz": 10.3}, "Ga2": {"Vzz_1e21_V_per_m2": -5.02, "asymmetry": 0.35, "Vzz_axis": "towards a neighbouring Se", "isotope": "69Ga", "quadrupole_coupling_size_MHz": 20.7, "highest_NQR_line_MHz": 10.6}, "Te1": {"Vzz_1e21_V_per_m2": -26.9, "asymmetry": 0.12}, "Te2": {"Vzz_1e21_V_per_m2": -25.1, "asymmetry": 0.22}, "Se": {"Vzz_1e21_V_per_m2": -33.3, "asymmetry": 0.44}}}, "ground_state": {"method": "r²SCAN+rVV10", "program": "dft", "energy_above_hull_meV_per_atom": 15, "magnetic_order": "none"}, "notes_on_the_results": {"notes": ["By Löwdin's projections, Ga1's p orbital along the axis of Vzz holds 0.62 electrons, and the two across it 0.61 each on average; Ga2's p orbital along the axis of Vzz holds 0.62 electrons, and the two across it 0.62 each on average. These counts move charge from anions to cations, so they compare only between sites with like neighbours, and to about 0.03 electron. In our tests an imbalance of under 0.2 electron followed the gradient poorly."]}, "run_times": {"this_property": ["r²SCAN+rVV10 single point with electric field gradients (10 atoms, 135 k-points): 16 s on 16 vCPUs (AMD EPYC).", "r²SCAN+rVV10 single point (10 atoms, 135 k-points): 16 s on 16 vCPUs (AMD EPYC).", "Together these used 8.5 vCPU-minutes."]}}